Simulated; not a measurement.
{"formula": "CaMoO4", "space_group": "I4_1/a", "property": "the band gap in LAK, TASK, mTASK or HLE17, semilocal stand-ins for a hybrid", "method": {"name": "a meta-GGA made for gaps, starting from the crystal as relaxed in r²SCAN", "program": "VASP 6.6.1", "settings": {"functional": "HLE17"}, "run_in": "HLE17", "in_general": "Each meta-GGA is self-consistent on the ground state's structure and magnetic order, without spin–orbit coupling. In our tests against measured gaps, mean errors for s–p semiconductors and wide-gap insulators were: TASK +0.1 and −0.5 eV, mTASK +0.4 and +0.5, LAK −0.2 and −2.4, HLE17 −0.3 and −1.7, and r²SCAN −0.6 and −2.5. All were low for oxides with empty d shells, and TASK averaged −0.7 in oxides and fluorides. VASP gives the levels, and our own scripts find the band edges. Any check in GPAW calls Libxc through a wrapper of our own for LAK and HLE17, and makes some of its PAW files afresh.", "caveats": ["HLE17's authors scaled its exchange and correlation empirically, partly to match semiconductors' measured band gaps, and this crystal may have been among those used."]}, "structure": {"origin_choice": 2, "cell": {"a": 5.226, "c": 11.383}, "sites": [["Ca", "4a", 0, 0.25, 0.125], ["Mo", "4b", 0, 0.25, 0.625], ["O", "16f", 0.1506, 0.0075, 0.7097]], "relaxed_in": "r²SCAN", "starting_structure": "a measured one from the Crystallography Open Database"}, "values": {"band_gap_in_HLE17_in_eV": 3.46, "excess_of_the_least_direct_gap_over_the_band_gap_in_HLE17_in_eV": 0}, "notes_on_the_results": {"notes": ["Band gap in HLE17, by VASP, on the structure that r²SCAN gave: 3.46 eV, direct, at Γ.", "Band gap in r²SCAN itself, by our DFT code in the ground state: 3.80 eV, direct, at Γ."]}, "run_times": {"this_calculation": ["VASP, HLE17 ground state and band-edge search (12 atoms, 75 k-points): 2.2 min on 16 vCPUs (AMD EPYC)."]}}